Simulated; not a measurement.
{"formula": "Lu2Si2O7", "space_group": "P2_1/c", "property": "surface energy and band edges", "of": {"face": "(0 0 1)", "termination": "half a plane of O, with Si at 0.60 Å, O at 0.69 Å, Lu at 0.90 Å, O at 1.18 Å, O at 1.40 Å, O at 1.63 Å, Lu at 1.91 Å, O at 2.11 Å, Si at 2.20 Å and 2 O at 2.77 Å beneath it as cut"}, "method": {"name": "r²SCAN on a slab, with HSE06 for the band edges that are marked so", "program": "dft", "known_error": "In our tests on ten faces, ionisation energies were on average 0.4 eV off in HSE06 and 0.8 in r²SCAN, and up to 1.1 and 1.7 too low (MgO), and seven faces' affinities 0.3 and 0.4 eV off on average, and up to 0.9 and 1.2; the surface energy is untested."}, "notes": ["The band edges are the crystal's own, and leave out the face's states in the gap.", "The cut leaves half of one plane on each side, and a face that ends in a whole plane can have very different values.", "The cut breaks 8.0 Lu–O (2.20 to 2.21 Å) and 4.0 Si–O (1.64 Å) bonds per nm², for the two new faces together.", "The slab is bare and stoichiometric. A learned potential (PET-OMat) chose its cut and starting positions, from which r²SCAN relaxed it, with its middle held. A reconstruction may have been missed.", "The remaining notes are on the crystal's structure and ground state.", "The gap in r²SCAN is typically 20 to 30% too narrow, by our tests."], "caution": "Some of these results are doubtful; see the notes after them.", "structure": {"cell": {"a": 4.703, "b": 10.629, "c": 5.492, "beta": 96.25}, "sites": [["Lu", "4e", 0.3912, 0.1512, 0.5925], ["Si", "4e", 0.1396, 0.613, 0.3534], ["O", "2a", 0, 0, 0], ["O", "4e", 0.1198, 0.2045, 0.2567], ["O", "4e", 0.2958, 0.5504, 0.1301], ["O", "4e", 0.3779, 0.684, 0.5412]], "relaxed_in": "r²SCAN", "starting_structure": "a calculated one from the Open Quantum Materials Database", "slab": {"atoms": 66, "thickness_A": 16.4, "surface_cell": {"a": 4.7, "b": 10.63, "gamma": 90.0}}}, "values": {"surface_energy_J_per_m2": 1.55, "ionisation_energy_eV": 7.57, "electron_affinity_eV": 2.07, "ionisation_energy_hse06_eV": 8.45, "electron_affinity_hse06_eV": 1.76, "gap_at_face_eV": 4.3, "filled_surface_states_above_valence_top_eV": 0.92, "empty_surface_states_below_conduction_bottom_eV": 0.28, "tensile_surface_stress_averaged_over_directions_N_per_m": 0.3, "outer_atoms_move_out_from_slab_middle_A": {"O": -0.1}}, "ground_state": {"method": "r²SCAN", "program": "dft", "energy_above_hull_meV_per_atom": 0, "magnetic_order": "none"}, "notes_on_the_results": {"notes": ["Relaxing forms new Si–O bonds of 1.75 Å in place of severed ones.", "It moves Si atoms by up to 1.3 Å, so the values are of a face that has rearranged, and may no longer end as it was cut."]}, "run_times": {"this_property": ["The learned potential PET-OMat, first guess at the structure, which DFT may not use (22 atoms): 9 s on 4 vCPUs (Intel Xeon).", "The learned potential PET-OMat, screening and relaxations of candidate slabs, 4 runs: from 1.8 min (at most 128 atoms, 1 face) to 7.4 min (at most 128 atoms, 14 faces) on 16 vCPUs (Intel Xeon), summing to 17 min.", "r²SCAN relaxation in a fixed cell, 6 runs (cell with vacuum): from 8 s (22 atoms, 12 k-points, 5 steps) to 85 s (66 atoms, 8 k-points, 7 steps) on 16 vCPUs, summing to 4.5 min.", "r²SCAN single point, 6 runs: from 27 s (22 atoms, 60 k-points) to 61 s (44 atoms, 6 k-points, cell with vacuum) on 4 vCPUs (Intel Xeon), summing to 3.7 min.", "r²SCAN single point, 6 runs (cell with vacuum): from 16 s (66 atoms, 10 k-points) to 73 s (110 atoms, 10 k-points) on 16 vCPUs, summing to 3.9 min.", "r²SCAN single point with band energies, 3 runs (cell with vacuum): from 80 s (44 atoms, 20 k-points, bands at 38 k-points) to 2.4 min (110 atoms, 10 k-points, bands at 22 k-points) on 16 vCPUs (Intel Xeon), summing to 5.3 min.", "r²SCAN single point with band energies, 2 runs (22 atoms, bands at 1 k-point): 19 s (20 k-points) and 24 s (30 k-points) on 4 vCPUs (Intel Xeon).", "HSE06 single point with band energies (22 atoms, 20 k-points, bands at 2 k-points): 30 s on 16 vCPUs (Intel Xeon).", "HSE06 single point, 3 runs (cell with vacuum): from 17 s (22 atoms, 9 k-points) to 3.1 min (66 atoms, 6 k-points) on 16 vCPUs, summing to 4.2 min.", "Together these used 9.7 vCPU-hours.", "These runs were for 3 cuts of its faces together."]}}